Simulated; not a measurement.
{"formula": "NiSi3P4", "space_group": "I-42m", "property": "quasiparticle band gap", "method": {"name": "G₀W₀ from r²SCAN with the DFT code's correction for the incomplete basis, without phonons or spin–orbit coupling", "program": "The DFT code, with the basis correction from", "known_error": "In our tests on 9 compounds of Fe, Co or Ni, G₀W₀ from r²SCAN with the basis correction and the self-energy's diagonal alone missed 9 measured band gaps by 0.3 eV on average (by 35% in the median) and by 0.4 at worst, and was too wide in 8 and too narrow in 1. Spin–orbit coupling was included in 7 of those tests."}, "notes": ["If the gap lies between d levels of Ni, it is among the least sure in GW, and can change by over 0.5 eV with the functional that GW starts from.", "Coordinates of k are in the reciprocal axes of the conventional cell."], "values": {"band_gap_eV": 0.79, "gap_type": "indirect", "valence_top_at": "Γ", "conduction_bottom_at": "zone-boundary point k = (0, 0, 1)", "least_direct_gap_eV": 0.88, "least_direct_gap_at": "Γ", "numerical_error_eV": 0.25, "quasiparticle_weight_at_valence_top": 0.73, "quasiparticle_weight_at_conduction_bottom": 0.77, "gap_between_the_same_states_in_r²SCAN_eV": 0.44, "gap_between_the_same_states_with_bare_exchange_eV": 6.6}, "structure": {"cell": {"a": 5.17, "c": 10.368}, "sites": [["Ni", "2a", 0, 0, 0], ["Si", "2b", 0, 0, 0.5], ["Si", "4d", 0, 0.5, 0.25], ["P", "8i", 0.2412, 0.2412, 0.1186]], "relaxed_in": "r²SCAN", "starting_structure": "a measured one from the Crystallography Open Database"}, "ground_state": {"method": "r²SCAN", "program": "dft", "energy_above_hull_meV_per_atom": 0, "band_gap_eV": 0.44, "magnetic_order": "none"}, "notes_on_the_results": {"notes": ["On 128 k-points, with the screening and the empty bands cut off at 100 eV, G₀W₀'s gap is an unconverged 0.40 eV between the final edge states. Extrapolating the mesh, from 32 and 128 points, changes that by 0.00 eV. The DFT code's own correction for the incomplete basis, taken from two further runs on that finer mesh, one without it and one with it and with the program's own choice of bands and screening cutoff, changes it by +0.38 eV. The numerical error is about ±0.25 eV, mostly from the basis. The basis's share of that error isn't measured for this crystal, but is taken as 40% of the correction, and at least 0.25 eV.", "The compact d levels of Ni converge very slowly with the basis in GW, so where they form a band edge, the gap rests on the DFT code's correction for that basis, and may be off by a few tenths of an eV.", "As is usual, this G₀W₀ takes only the self-energy's diagonal, and linearises the quasiparticle equation. The weights Z are from the runs without the basis correction.", "The DFT code gives the quasiparticle levels and their correction for the basis, and our own scripts extrapolate them in k-points and interpolate them onto a denser mesh of k-points."]}, "run_times": {"this_property": ["G₀W₀@r²SCAN quasiparticle energies with their ground state (8 atoms, 32 k-points, 340 bands, 100 eV screening cutoff): 17 s on 4 vCPUs (AMD EPYC).", "G₀W₀@r²SCAN quasiparticle energies with their ground state (8 atoms, 128 k-points, 340 bands, 100 eV screening cutoff): 26 s on 16 vCPUs (AMD EPYC).", "r²SCAN single point with band energies (8 atoms, 144 k-points, bands at 11 k-points): 6 s on 4 vCPUs (Intel Xeon 6975P-C).", "G₀W₀@r²SCAN quasiparticle energies without the basis correction, with their ground state (8 atoms, 128 k-points, 340 bands, 100 eV screening cutoff): 63 s on 4 vCPUs (Intel Xeon).", "G₀W₀@r²SCAN quasiparticle energies with the basis correction, with their ground state (8 atoms, 128 k-points, 208 bands, 100 eV screening cutoff): 63 s on 4 vCPUs (Intel Xeon).", "Together these used 17 vCPU-minutes."]}}